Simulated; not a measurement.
{"formula": "TaPd4Au3", "space_group": "C2/m", "property": "orbital make-up of the electronic states", "method": {"name": "r²SCAN, with Löwdin's projections of the states", "program": "our DFT code", "known_error": "In our tests on 61 crystals, our DFT code and VASP agreed within 0.05 eV on a centre and 1 point on a share nine times in ten, but another choice of orbitals often changes a share by 10 to 60% of itself, and typically moves a centre by 0.1 eV, or by 0.3 for an early metal's d and 0.7 for a metal's p."}, "notes": ["Our DFT code projects the states on free atoms' orbitals, made orthogonal by Löwdin's method, and our own script averages over energy, so counts and shares are approximate.", "A shell's centre is the mean energy of the middle 80% of its filled states, over all its element's atoms, and its marks are the means around their 10% and 90% points. Its count includes its share of the bonds, so a formally empty shell has one too.", "Energies are from the Fermi level, and states are counted down to −12 eV, or −17 for Ta 5d. A shell may have gaps between its marks, so its centre is a mean and needn't be a level. Weight in a distant band can pull a mark far out, and the centre too.", "Densities of states are of both spins, and are converged to about 5%, except beside narrow peaks and in dips. Those at the Fermi level are averaged over about 0.1 eV, so beside a steep edge they take in its tail.", "The rest of the states lies in shells that aren't named, such as most elements' outer s, or in no orbital, as between the atoms. Most metals' empty p shells aren't projected on, so their neighbours' counts and shares take in part of that weight.", "These states are calculated without spin–orbit coupling, which would split Au 5d and Ta 5d."], "structure": {"cell": {"a": 8.878, "b": 4.015, "c": 8.088, "beta": 117.51}, "sites": [["Ta", "2a", 0, 0, 0], ["Pd", "4i", 0.2437, 0, 0.3657], ["Pd", "4i", 0.2527, 0, 0.879], ["Au", "2c", 0, 0, 0.5], ["Au", "4i", 0.4986, 0, 0.7545]], "relaxed_in": "r²SCAN", "starting_structure": "a calculated one from the Alexandria database"}, "values": {"filled_shells": {"Ta 5d": {"electrons_per_atom": 3.7, "centre_eV": -3.43, "lower_mark_eV": -6.2, "upper_mark_eV": -0.5}, "Pd 4d": {"electrons_per_atom": 9.3, "centre_eV": -3.02, "lower_mark_eV": -5.6, "upper_mark_eV": -1.3}, "Au 5d": {"electrons_per_atom": 9.7, "centre_eV": -4.68, "lower_mark_eV": -6.3, "upper_mark_eV": -2.1}}, "states_at_the_fermi_level_per_eV_per_atom": 0.49, "mean_states_per_eV_per_atom_in_ranges_from_the_fermi_level": {"−1.5 to 0 eV": 0.72, "−0.3 to 0 eV": 0.39, "0 to 0.3 eV": 0.48, "0 to 1.5 eV": 0.48}, "shares_at_the_fermi_level_percent": {"Ta 5d": 30, "Pd 4d": 29, "Au 5d": 11, "the rest": 30}, "states_at_the_fermi_level_per_eV_per_atom_of_its_element": {"Ta 5d": 1.18, "Pd 4d": 0.29, "Au 5d": 0.15}}, "ground_state": {"method": "r²SCAN", "program": "our DFT code", "energy_above_hull_meV_per_atom": 9, "magnetic_order": "none"}, "notes_on_the_results": {"notes": ["Within 1.5 eV of the Fermi level the density of states, per eV and atom and averaged over about 0.1 eV, is highest (1.55) at the lower end of that range. Within 1.5 eV of the Fermi level it is lowest (0.33) at −0.30 eV."]}, "run_times": {"this_property": ["Our DFT code, r²SCAN single point with density of states (8 atoms, 10×10×10 k-mesh, 18×18×18 k-mesh for the density of states): 75 s on 16 vCPUs (AMD EPYC)."]}}